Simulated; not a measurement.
{"formula": "SrGeAs2", "space_group": "I-42d", "property": "lattice thermal conductivity", "of": {"temperature_K": 300}, "method": {"name": "harmonic phonons by finite displacements in r²SCAN+rVV10", "program": "Our DFT code for the forces and phonopy 4.13 for the interpolation, with our own scripts for the force constants and sums", "known_error": "In our tests of r²SCAN, 11 of 136 crystals with a measured structure had an imaginary mode, and in 7 crystals whose lowest mode was at 20i to 73i cm⁻¹, VASP's lay within 9 cm⁻¹ of it."}, "notes": ["Wavevectors q are in the reciprocal axes of the conventional cell."], "caution": "Some of these results are doubtful; see the notes after them.", "structure": {"cell": {"a": 7.201, "c": 8.122}, "sites": [["Sr", "4a", 0, 0, 0], ["Ge", "4b", 0, 0, 0.5], ["As", "8d", 0.3276, 0.25, 0.125]], "relaxed_in": "r²SCAN+rVV10", "starting_structure": "a calculated one from the Alexandria database"}, "values": {"conductivity_W_per_m_K": null}, "ground_state": {"method": "r²SCAN+rVV10", "program": "our DFT code", "energy_above_hull_meV_per_atom": 75, "magnetic_order": "none"}, "notes_on_the_results": {"notes": ["No conductivity was calculated, since the Boltzmann equation needs every phonon to be real.", "There are imaginary modes at 1 of the 4 wavevectors that were calculated. The lowest calculated mode is 47i cm⁻¹ at the zone-boundary point q = (0, 0, 1). It has 72% of its kinetic energy on As and 26% on Sr. As moves furthest. So the crystal would distort at 0 K, unless zero-point motion prevents it. Heat can make such a structure stable, which harmonic phonons can't show.", "The remaining notes are on the crystal's structure and ground state.", "In r²SCAN+rVV10, a gap as narrow as this crystal's is often half the real one, or less."]}, "run_times": {"this_property": ["Our DFT code, r²SCAN+rVV10 single point (8 atoms, 256 k-points): 27 s on 4 vCPUs (Intel Xeon).", "Our DFT code, r²SCAN+rVV10 single point, 30 runs: from 16 s (8 atoms, 256 k-points) to 74 s (16 atoms, 128 k-points) on 16 vCPUs (Intel Xeon), summing to 21 min.", "Our DFT code, r²SCAN DFPT permittivity and Born charges with their ground state (8 atoms, 5×5×5 k-mesh, further k-points of its own for the field's response): 48 s on 16 vCPUs (Intel Xeon).", "phonopy, phonon spectrum and thermal properties from given force constants (8 atoms): 2 s on 4 vCPUs (AMD EPYC).", "phonopy, phonon density of states from given force constants (8 atoms): 2 s on 4 vCPUs (AMD EPYC).", "Together these used 6.0 vCPU-hours."]}}